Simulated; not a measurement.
{"formula": "ScRh2Ge", "space_group": "I4/mmm", "property": "surface energy and work function", "of": {"face": "(1 0 1)", "termination": "half a plane of Sc, with Rh at 0.89 Å beneath it as cut"}, "method": {"name": "r²SCAN on a slab", "program": "dft", "known_error": "In our r²SCAN tests, work functions were 0.2 eV too low on average and up to 0.7 (37 faces of 16 crystals), and five elements' mean surface energies within 21% of measurement; compounds' are untested."}, "notes": ["The surface stress is rough: in our test on one face of a metal, it went from 0.8 to 1.9 N/m with the mesh and the thickness.", "The cut leaves half of one plane on each side, and a face that ends in a whole plane can have very different values.", "The cut breaks 23.9 Sc–Rh (2.70 Å), 12.0 Rh–Ge (2.70 Å), 12.0 Rh–Rh (2.95 Å) and 12.0 Sc–Ge (2.95 Å) bonds per nm², for the two new faces together.", "The slab is bare and stoichiometric. A learned potential (PET-OMat) chose its cut and starting positions, from which r²SCAN relaxed it. A reconstruction may have been missed, and no other thickness was tried."], "caution": "The crystal's structure or ground state is in some doubt; see the notes after the results.", "structure": {"cell": {"a": 4.169, "c": 6.845}, "sites": [["Sc", "2a", 0, 0, 0], ["Rh", "4d", 0, 0.5, 0.25], ["Ge", "2b", 0, 0, 0.5]], "relaxed_in": "r²SCAN", "starting_structure": "a calculated one from the Alexandria database", "slab": {"atoms": 32, "thickness_A": 14.2, "surface_cell": {"a": 4.17, "b": 8.01, "gamma": 90.0}}}, "values": {"surface_energy_J_per_m2": 1.87, "work_function_eV": 2.82, "tensile_surface_stress_averaged_over_directions_N_per_m": 2.3, "outer_atoms_move_out_from_slab_middle_A": {"Sc": -0.15}}, "ground_state": {"method": "r²SCAN", "program": "dft", "energy_above_hull_meV_per_atom": 19, "magnetic_order": "none"}, "notes_on_the_results": {"notes": ["Another cut of this face gives 1.84 J/m², as the mean of its two sides.", "Another cut of this face gives 1.93 J/m².", "The remaining notes are on the crystal's structure and ground state.", "Learned potentials relaxed some other structures of this formula and put them higher, and DFT didn't calculate them, so one may still be lower."]}, "run_times": {"this_property": ["The learned potential PET-OMat, first guess at the structure, which DFT may not use (4 atoms): 9 s on 4 vCPUs (AMD EPYC).", "The learned potential PET-OMat, screening and relaxations of candidate slabs, 3 runs (at most 112 atoms): from 27 s (1 face) to 2.0 min (13 faces) on 16 vCPUs (AMD EPYC), summing to 2.9 min.", "r²SCAN relaxation in a fixed cell, 7 runs (cell with vacuum): from 25 s (20 atoms, 81 k-points, 5 steps) to 63 s (40 atoms, 49 k-points, 4 steps) on 16 vCPUs (Intel Xeon), summing to 5.5 min.", "r²SCAN single point, 10 runs: from 31 s (20 atoms, 169 k-points, cell with vacuum) to 93 s (40 atoms, 100 k-points, cell with vacuum) on 16 vCPUs (Intel Xeon), summing to 10 min.", "r²SCAN single point, 3 runs (4 atoms): from 38 s to 66 s (both of those: 3,211 k-points) on 4 vCPUs (Intel Xeon), summing to 2.5 min.", "Together these used 5.2 vCPU-hours.", "These runs were for 7 cuts of its faces together."]}}